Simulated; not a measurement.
{"formula": "Hf2Nb2Ru", "space_group": "I4/mmm", "property": "plasma frequency and Fermi velocity", "method": {"name": "r²SCAN", "program": "The DFT code and BoltzTraP2 26.3.1", "known_error": "In our tests on 28 metals, its plasma frequencies missed the measured ones by 13% in the median and were mostly too high, most of all in the magnets Fe and FeSn, at 1.7 and 2.6 times the measured."}, "notes": ["BoltzTraP2 interpolated the bands from 528 irreducible k-points. The sums over the Fermi surface are at 300 K, without spin–orbit coupling. The plasma frequency is Drude's, unscreened. All electrons are taken to have one mean free path λ, which isn't calculated. Correlations that make electrons heavier are left out."], "structure": {"cell": {"a": 3.295, "c": 16.795}, "sites": [["Hf", "4e", 0, 0, 0.4054], ["Nb", "4e", 0, 0, 0.2059], ["Ru", "2a", 0, 0, 0]], "relaxed_in": "r²SCAN", "starting_structure": "a calculated one from the Alexandria database"}, "values": {"plasma_frequency_eV": 4.81, "rms_fermi_velocity_1e5_m_per_s": 4.07, "resistivity_times_mean_free_path_1e-16_ohm_m2": 9.32, "lowest_plasma_frequency_eV": 2.58, "highest_plasma_frequency_eV": 5.6, "resistivity_times_mean_free_path_along_best_axis_1e-16_ohm_m2": 7.03, "resistivity_times_mean_free_path_along_worst_axis_1e-16_ohm_m2": 26.6}, "ground_state": {"method": "r²SCAN", "program": "dft", "energy_above_hull_meV_per_atom": 33, "magnetic_order": "none"}, "notes_on_the_results": {"notes": ["The plasma frequency is 5.60 eV in the ab plane and 2.58 along c, with a root mean square of 4.81. On their own k-mesh, these sums have 0.97 states per eV and atom at the Fermi level.", "The resistivity times λ is 7.03 × 10⁻¹⁶ Ω m² in the ab plane and 26.6 along c, with a harmonic mean of 9.32."]}, "run_times": {"this_property": ["r²SCAN single point with band energies, 4 runs (5 atoms, 576 k-points): from 13 s (bands at 87 k-points) to 22 s (bands at 320 k-points) on 4 vCPUs (Intel Xeon), summing to 75 s.", "r²SCAN single point with band energies (5 atoms, 576 k-points, bands at 528 k-points): 8 s on 16 vCPUs (AMD EPYC).", "BoltzTraP2, band interpolation and Boltzmann transport, 3 runs (5 atoms, 5 bands): from 4 s (87 irreducible k-points) to 7 s (528 irreducible k-points) on 4 vCPUs (AMD EPYC), summing to 17 s.", "Together these used 8.3 vCPU-minutes."]}}